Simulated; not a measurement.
{"formula": "Zr2Ru6B", "space_group": "Fm-3m", "property": "relaxed structure and formation energy", "method": {"name": "r²SCAN", "program": "dft", "known_error": "On alloys and other crystals with few anions or none in our tests, it missed measured formation enthalpies by 0.05 eV per atom and volumes by 1.5% on average. Its competing phases and elements may have used any of our builds. Put on one zero, their energies agreed within 0.13 meV per atom in nine of ten, but about one magnetic run in fifty ended in another state."}, "notes": ["A learned potential took the relaxation's first steps, and DFT finished it. No distortion of lower symmetry was looked for, except any that an order of spins or orbitals brings, so the crystal may be unstable against one.", "The hull is built from a list of measured and predicted phases of these elements, in the same method. Most of those were relaxed by a learned potential and then loosely by DFT, which in a few left the potential's cell as it was.", "In our tests the cohesive energies of 22 transition metals missed by 0.4 eV per atom on average, and a compound carries its elements' errors in proportion.", "The states at the Fermi level are averaged over about 0.1 eV.", "Our list of phases has no other structure of this formula, so none was compared."], "values": {"formation_energy_eV_per_atom": -0.39, "energy_above_hull_meV_per_atom": 66, "cohesive_energy_eV_per_atom": 6.54, "band_gap_eV": 0.0, "states_at_fermi_level_per_eV_per_atom": 0.98, "unenhanced_sommerfeld_coefficient_mJ_per_K2_per_mol_of_atoms": 2.3, "density_g_per_cm3": 10.28, "volume_Å3_per_atom": 14.35, "magnetic_order": "none", "dimensions_of_bonding": 3, "is_polar": false, "nearest_neighbours_Å": {"Ru–B": 2.1, "Zr–Ru": 2.84}, "neighbours": {"Zr": "12 Ru at 2.84 Å [cuboctahedron]", "Ru": "1 B at 2.10 Å, 8 Ru (4 at 2.71 and 4 at 2.97 Å) and 4 Zr at 2.84 Å", "B": "6 Ru at 2.10 Å [BRu₆ octahedron]"}, "lowest_mixture_of_other_formulas": [{"formula": "Zr3Ru5B2", "space_group": "P4/mbm", "share_of_atoms": 0.556, "formation_energy_eV_per_atom": -0.678, "structure_is_from": "Alexandria"}, {"formula": "Ru", "share_of_atoms": 0.333}, {"formula": "ZrRu", "space_group": "Pm-3m", "share_of_atoms": 0.111, "formation_energy_eV_per_atom": -0.72, "structure_is_from": "the Materials Project"}], "energy_above_that_mixture_meV_per_atom": 66}, "structure": {"cell": {"a": 8.024}, "sites": [["Zr", "8c", 0.25, 0.25, 0.25], ["Ru", "24e", 0.2615, 0, 0], ["B", "4a", 0, 0, 0]], "relaxed_in": "r²SCAN", "before_relaxation": {"source": "a calculated one from the Alexandria database", "space_group": "Fm-3m", "cell": {"a": 8.094}, "sites": [["Zr", "8c", 0.25, 0.25, 0.25], ["Ru", "24e", 0.2614, 0, 0], ["B", "4a", 0, 0, 0]]}}, "notes_on_the_results": {"notes": ["The formation energy is relative to ω-Zr (lower in r²SCAN than its usual form), hcp Ru and α-rhombohedral B.", "No lower state came from starting with parallel or opposed spins."]}, "run_times": {"relaxation_and_ground_state": ["The learned potential PET-MAD, first guess at the structure, which DFT may not use (9 atoms): 11 s on 4 vCPUs (AMD EPYC).", "r²SCAN single point, 16 runs: from 5 s (9 atoms, 4×4×4 k-mesh, spin-polarised) to 24 s (18 atoms, 108 k-points, spin-polarised, light settings) on 4 vCPUs (AMD EPYC), summing to 3.4 min.", "r²SCAN relaxation (9 atoms, 7×7×7 k-mesh, 5 steps): 10 s on 4 vCPUs (AMD EPYC).", "r²SCAN single point with band energies (9 atoms, 7×7×7 k-mesh, bands at 72 k-points): 7 s on 4 vCPUs (AMD EPYC).", "Together these used 15 vCPU-minutes."]}}